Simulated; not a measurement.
{"formula": "ScCo3Ge2", "space_group": "P6/mmm", "property": "orbital make-up of the electronic states", "method": {"name": "r²SCAN, with Löwdin's projections of the states", "program": "our DFT code", "known_error": "In our tests on 61 crystals, our DFT code and VASP agreed within 0.05 eV on a centre and 1 point on a share nine times in ten, but another choice of orbitals often changes a share by 10 to 60% of itself, and typically moves a centre by 0.1 eV, or by 0.3 for an early metal's d and 0.7 for a metal's p."}, "notes": ["Our DFT code projects the states on free atoms' orbitals, made orthogonal by Löwdin's method, and our own script averages over energy, so counts and shares are approximate.", "A shell's centre is the mean energy of the middle 80% of its filled states, over all its element's atoms, and its marks are the means around their 10% and 90% points. Its count includes its share of the bonds, so a formally empty shell has one too.", "Energies are from the Fermi level, and states are counted down to −12 eV, or −17 for Sc 3d, Ge 4s and Ge 4p. A shell may have gaps between its marks, so its centre is a mean and needn't be a level. Weight in a distant band can pull a mark far out, and the centre too.", "Densities of states are of both spins, and are converged to about 5%, except beside narrow peaks and in dips. Those at the Fermi level are averaged over about 0.1 eV, so beside a steep edge they take in its tail.", "The rest of the states lies in shells that aren't named, such as most elements' outer s, or in no orbital, as between the atoms. Most metals' empty p shells aren't projected on, so their neighbours' counts and shares take in part of that weight.", "The d shell of Sc is wide enough to take in part of the neighbours' states, so its weight in the filled states and at the Fermi level can be too high.", "The remaining notes are on the crystal's structure and ground state.", "r²SCAN puts the magnetic metals Cr, Fe and Co too low in energy beside many of their compounds, so one that has been made can seem unstable, most of all where that element is among its competing phases.", "r²SCAN can give a metal moments that are too large, or that the real one lacks, and can choose the wrong order."], "caution": "The crystal's structure or ground state is in some doubt; see the notes after the results.", "structure": {"cell": {"a": 5.08, "c": 3.678}, "sites": [["Sc", "1a", 0, 0, 0], ["Co", "3g", 0.5, 0, 0.5], ["Ge", "2c", "1/3", "2/3", 0]], "relaxed_in": "r²SCAN", "starting_structure": "a calculated one from the Alexandria database"}, "values": {"filled_shells": {"Sc 3d": {"electrons_per_atom": 1.8, "centre_eV": -2.11, "lower_mark_eV": -6.5, "upper_mark_eV": -0.5}, "Co 3d": {"electrons_per_atom": 7.9, "centre_eV": -2.01, "lower_mark_eV": -4.1, "upper_mark_eV": -0.7}, "Ge 4s": {"electrons_per_atom": 1.4, "centre_eV": -9.8, "lower_mark_eV": -11.9, "upper_mark_eV": -4.8}, "Ge 4p": {"electrons_per_atom": 3.1, "centre_eV": -4.34, "lower_mark_eV": -7.5, "upper_mark_eV": -1.6}}, "states_at_the_fermi_level_per_eV_per_atom": 0.45, "mean_states_per_eV_per_atom_in_ranges_from_the_fermi_level": {"−1.5 to 0 eV": 1.2, "−0.3 to 0 eV": 0.42, "0 to 0.3 eV": 0.48, "0 to 1.5 eV": 0.71}, "shares_at_the_fermi_level_percent": {"Co 3d": 65, "Ge 4p": 14, "Sc 3d": 13, "Ge 4s": 1, "the rest": 7}, "states_at_the_fermi_level_per_eV_per_atom_of_its_element": {"Sc 3d": 0.34, "Co 3d": 0.58, "Ge 4s": 0.019, "Ge 4p": 0.19}}, "ground_state": {"method": "r²SCAN", "program": "our DFT code", "energy_above_hull_meV_per_atom": 111, "magnetic_order": "antiferromagnetic", "kind_of_order_is_decided_in_this_method": false}, "notes_on_the_results": {"notes": ["Within 1.5 eV of the Fermi level the density of states, per eV and atom and averaged over about 0.1 eV, is highest (2.00) at −0.95 eV. Within 1.5 eV of the Fermi level it is lowest (0.40) at −0.15 eV.", "The remaining notes are on the crystal's structure and ground state.", "The magnetic order is undecided, since the lowest states are too close to rank with confidence.", "In its magnetic order, a distortion strains the crystal by up to 0.8%, which is averaged out in the structure that is given."]}, "run_times": {"this_property": ["Our DFT code, r²SCAN single point with density of states (12 atoms, 320 k-points, 2,025-point k-mesh for the density of states, spin-polarised): 48 s on 16 vCPUs (AMD EPYC)."]}}